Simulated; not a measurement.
{"formula": "BaNi3S3", "space_group": "P6_3/m", "property": "magnetic ground state among collinear orders", "method": {"name": "r²SCAN", "program": "dft", "known_error": "On metals of V to Ni other than oxides and halides in our tests, it told rightly whether a magnet has a net moment or is an antiferromagnet in 82 of 96, made strong magnets' net moments 14% too large on average, and gave moments to 13 of 22 that have no magnetic order. Its competing phases and elements may have used any of our builds. Put on one zero, their energies agreed within 0.13 meV per atom in nine of ten, but about one magnetic run in fifty ended in another state."}, "notes": ["The moments are spins alone, and a site's is that within a sphere whose radius is about 0.4 of its atom's shortest bond.", "Plain r²SCAN's moments in the antiferromagnetic metals that we tested were about right where the measured ones are large, but 1 to 2 μB too high where those are about 2 μB or less. Plain r²SCAN also gives moments, small or large, to many metals that have no magnetic order."], "caution": "Some of these results are doubtful; see the notes after them.", "values": {"magnetic_order": "antiferromagnetic", "kind_of_order_is_decided_in_this_method": false, "net_moment_μB_per_formula_unit": 0.0, "site_moments_μB": {"Ni": [0.68, -0.68]}, "list_of_orders": [{"order": "spins opposed in 2/3 of the Ni–Ni pairs at 2.65 Å, none at 4.19 Å and 1/3 at 5.55 Å (0.5 μB on Ni)", "energy_meV_per_magnetic_atom": -13.6}, {"order": "spins opposed in 2/3 of the Ni–Ni pairs at 2.65 Å, none at 4.19 Å and none at 5.55 Å (0.5 μB on Ni)", "energy_meV_per_magnetic_atom": -11.9}, {"order": "the ground state's order (spins opposed in all of the Ni–Ni pairs at 2.65 Å, none at 4.19 Å and all at 5.55 Å)", "energy_meV_per_magnetic_atom": -11.9}, {"order": "spins opposed in half of the Ni–Ni pairs at 2.65 Å, all at 4.19 Å and half at 5.55 Å", "energy_meV_per_magnetic_atom": -8.8}, {"order": "parallel spins (0.3 μB on Ni)", "energy_meV_per_magnetic_atom": 0}]}, "structure": {"cell": {"a": 8.392, "c": 4.137}, "sites": [["Ba", "2c", "1/3", "2/3", 0.25], ["Ni", "6h", 0.0339, 0.2066, 0.25], ["S", "6h", 0.3418, 0.282, 0.25]], "relaxed_in": "r²SCAN", "starting_structure": "a calculated one from the Alexandria database"}, "ground_state": {"method": "r²SCAN", "program": "dft", "energy_above_hull_meV_per_atom": 72}, "notes_on_the_results": {"notes": ["By their coarse meshes of k-points, the list's energies can be several meV off.", "The magnetic order is undecided, since the lowest states are too close to rank with confidence. One of them has a net moment of 0.7 μB per formula unit, and the values are for another. Spins are opposed in all of the Ni–Ni pairs at 2.62 Å and in none at 2.79 Å. The spins form alternating (001) layers, 2.1 Å apart.", "This is the lowest state found from 11 collinear starts. The list's distances and energies, per Ni, are from rougher runs with fewer k-points, on the structure relaxed from parallel spins. With the two compared states relaxed and with the full k-points, this state lies 33 meV per Ni below parallel spins. The order that is lowest in the list has no final run to set against this one, so the pattern of the opposed spins is in doubt. The list leaves out further states, from +1.0 up.", "This order ends lower than in the list, after a relaxation that strains the crystal by up to 1.3% and shifts atoms by up to 0.06 Å."]}}